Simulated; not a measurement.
{"material": "amorphous SiO₂/largely crystalline HfO₂ with an oxide layer of 75% Lu and 25% P", "family": "dipole layers between amorphous silica and largely crystalline hafnia", "design": {"dopant": "Lu", "codopant": "P", "share": 25}, "added_cations_1e14_per_cm2": {"Lu": 5.44, "P": 1.81}, "method": "Learned potentials made this structure. NEP89 quenched the two films, and PET-MAD relaxed them, and then, with every mass set to 25 u, melted the middle of the stack at 5000 K, held it at 3200 K for 4.5 ps, cooled it to 1400 K in 9 ps and then to 100 K, and relaxed it. r²SCAN at 500 eV (PAW, Γ point, dipole correction) then relaxed it for up to 12 steps, towards 0.12 eV/Å. Atoms tagged 0 stayed where the potentials put them, and those tagged 2 moved as one body. The undoped stacks' and crystalline oxides' values were calculated beforehand in the DFT code, with the same PAW files. A threshold shift is the vacuum step of a blank, which is the same stack with a layer of HfO₂, less this stack's. In trials with P alone, no chain of bonds joined the silica to the hafnia in 3 of 16 cells. The shift of such a cell is that of two separate faces with the oxide between them, and not of a bonded gate stack.", "check_against_measurements": "This method missed its check: for six elements, differences between mean shifts were 0.32 V off, where 0.25 was allowed and predicting no change gives 0.44. That supports a large change's direction, and not its size. The other quantities are unchecked. No measured shift was compared for Lu. No measured shift was compared for P.", "limits": "There is no silicon channel, gate metal or fixed charge, and the layer was put at the interface by hand. The potentials have no explicit long-range electrostatics. PET-MAD's energies favour large dipoles more than r²SCAN's do, so it probably exaggerates differences between layers. The slab's free faces can set its gap. The melt's height is fixed by an assumed volume for each oxide, which the added thickness mostly repeats.", "note": "This is one small glass. Its step scatters from glass to glass by 0.6 to 1.2 V, depending on the layer, so only the mean of many is a prediction. A state's shares are as the DFT code divides it among the atoms, and another division would give other shares.", "zero_of_the_shifts": "The blank only adds HfO₂ to HfO₂, which should shift nothing, yet its vacuum step lies 0.26 ± 0.05 V from that of the stack with no layer, for an unknown cause. So the zero of these shifts is unsure by about that much, and those from the blank were mostly more negative than the measured ones.", "threshold_shift_of_all_cells_V": {"mean": -0.301, "standard_error": 0.088, "cells": 125, "mean_from_the_stack_with_no_layer": -0.046}, "r2SCAN": {"vacuum_step_hafnia_less_silica_eV": 0.327, "slab_gap_eV": 3.295, "highest_filled_state_shares": {"Si": 0.0, "O": 0.96, "Hf": 0.04, "Lu": 0.0, "P": 0.0}, "lowest_empty_state_shares": {"Si": 0.29, "O": 0.61, "Hf": 0.0, "Lu": 0.09, "P": 0.0}, "threshold_shift_V": -2.26, "largest_force_left_eV_per_angstrom": 0.108, "dopants": {"Lu": {"effective_coordination_number": 4.88, "oxygen_bond_angstrom": 2.195, "share_of_its_oxygens_on_Si": 0.57, "share_of_its_oxygens_on_Hf": 0.35}, "P": {"effective_coordination_number": 3.97, "oxygen_bond_angstrom": 1.539, "share_of_its_oxygens_on_Si": 0.25, "share_of_its_oxygens_on_Hf": 0.38}}, "Si_O_Si_bridges": 41, "oxygens_on_one_Si": 14, "O_O_bonds": 0}, "structure_from_the_learned_potentials": {"cell_angstrom": [10.5, 10.5, 29.0], "elements": "Si O O O O Si Si O O O Si O Si O O Si Si O Si Si O O O O O O O Si O O Si O O O O O O O Si O Si Si O O Si O Si O O O O Si O O O O Si O O O Si O O Si O O Si O O Si Si Si O Hf Hf O O O O O O O O Hf O Hf O O O O O Hf O Hf O Hf O O O O O Hf Hf O O Hf Hf O O O O O Hf Hf O O O O Hf Hf O O O O Hf Hf O O O O Hf Hf O O Hf Hf O Hf Hf O O O Hf O O Lu P P O O O O O O Lu O O O O Lu O Lu Lu O Lu O", "tags": "0000010110110111001010101011001011000011011001010110110111100001101001002212221211111122212121211221211122121112221111221221121112222221122122111111111111111111111111", "positions_angstrom": [[2.89, 8.423, 5.629], [7.888, 6.806, 5.977], [8.286, 2.009, 6.956], [9.665, 8.575, 5.481], [4.387, 8.602, 5.054], [8.36, 3.769, 13.747], [6.776, 9.222, 8.511], [1.309, 0.387, 10.375], [7.406, 4.648, 12.826], [8.072, 8.752, 7.647], [4.058, 9.332, 13.493], [10.018, 6.121, 10.902], [1.938, 3.24, 6.696], [7.082, 0.371, 8.958], [5.298, 4.61, 11.29], [8.845, 6.264, 9.723], [1.843, 8.073, 8.17], [3.144, 2.26, 6.216], [8.863, 1.157, 14.724], [1.388, 6.0, 6.171], [5.87, 2.167, 10.465], [4.971, 0.527, 5.464], [1.83, 8.027, 9.758], [1.742, 9.541, 5.272], [7.598, 5.405, 10.29], [8.966, 5.626, 8.166], [8.678, 7.855, 9.741], [6.668, 5.394, 11.594], [0.643, 9.047, 7.629], [0.4, 2.81, 6.392], [0.256, 1.583, 10.06], [2.182, 4.626, 5.933], [4.008, 7.179, 10.784], [8.686, 4.463, 15.155], [7.006, 9.18, 5.219], [5.868, 2.868, 5.908], [1.496, 6.551, 7.702], [10.315, 5.756, 5.873], [2.454, 6.82, 10.755], [6.078, 8.48, 9.762], [8.16, 8.385, 6.052], [4.784, 3.07, 11.287], [6.322, 6.945, 11.95], [10.125, 0.452, 6.001], [8.85, 5.644, 6.542], [9.53, 0.938, 10.908], [0.329, 9.528, 6.091], [1.646, 6.922, 12.143], [4.987, 1.571, 7.968], [3.382, 3.028, 10.466], [4.598, 2.513, 12.753], [9.874, 1.693, 6.973], [8.18, 0.789, 16.132], [4.961, 9.212, 12.122], [2.157, 7.042, 5.194], [10.403, 8.735, 11.619], [5.363, 7.988, 11.151], [2.241, 5.354, 10.142], [7.855, 2.23, 13.968], [5.635, 9.435, 7.384], [4.702, 1.822, 6.375], [6.578, 3.609, 8.27], [3.113, 8.473, 7.246], [10.495, 7.16, 12.118], [4.762, 10.443, 14.48], [1.97, 3.516, 8.281], [2.111, 3.782, 9.852], [10.328, 1.296, 8.458], [8.047, 4.34, 6.078], [6.24, 1.882, 8.942], [7.188, 3.207, 6.8], [5.518, 9.542, 5.77], [3.525, 2.092, 22.119], [0.024, 0.622, 23.512], [0.006, 5.426, 16.302], [7.021, 2.092, 22.123], [5.27, 4.579, 23.888], [5.276, 7.02, 23.939], [5.049, 6.048, 20.008], [5.277, 9.829, 23.885], [10.249, 2.048, 15.037], [1.786, 6.526, 16.12], [8.531, 8.558, 20.318], [3.721, 6.444, 15.47], [3.987, 3.9, 17.87], [6.844, 5.34, 19.954], [0.022, 4.62, 21.931], [0.019, 7.343, 22.126], [0.03, 9.871, 21.927], [1.858, 3.452, 20.157], [1.777, 9.826, 23.882], [3.574, 4.762, 19.79], [3.522, 4.62, 21.933], [1.893, 7.629, 18.042], [0.023, 2.094, 22.125], [7.0, 2.325, 19.752], [0.284, 6.319, 18.105], [3.523, 7.341, 22.129], [8.771, 4.579, 23.887], [5.497, 9.808, 17.896], [7.027, 7.339, 22.12], [9.104, 7.278, 18.706], [6.02, 7.932, 17.073], [8.021, 0.793, 18.938], [1.777, 1.768, 23.935], [3.526, 0.622, 23.51], [4.047, 10.089, 19.844], [8.769, 7.024, 23.946], [2.65, 10.157, 13.215], [8.728, 5.918, 20.053], [1.048, 4.179, 14.812], [3.529, 9.866, 21.928], [7.023, 5.873, 23.516], [8.771, 3.209, 22.414], [5.298, 8.675, 20.277], [3.837, 7.852, 14.091], [8.909, 6.692, 16.438], [10.198, 3.926, 17.535], [7.022, 0.624, 23.514], [8.772, 8.459, 22.411], [7.01, 6.567, 18.218], [1.77, 4.576, 23.887], [8.777, 9.832, 23.879], [9.826, 7.095, 13.564], [0.068, 3.098, 19.277], [1.772, 8.457, 22.411], [2.534, 6.362, 19.34], [0.124, 8.739, 18.66], [6.768, 8.919, 15.531], [5.271, 1.772, 23.941], [5.272, 3.211, 22.414], [5.276, 8.457, 22.412], [1.767, 7.018, 23.941], [7.024, 9.869, 21.93], [0.018, 5.872, 23.517], [7.045, 9.677, 19.643], [3.933, 7.627, 17.051], [1.774, 3.21, 22.411], [3.52, 5.871, 23.518], [10.291, 9.512, 16.118], [8.771, 1.772, 23.941], [7.024, 4.617, 21.932], [9.702, 10.301, 17.8], [5.377, 3.48, 20.356], [8.809, 3.019, 20.335], [8.898, 8.448, 15.017], [0.445, 3.043, 14.048], [4.372, 3.348, 16.493], [9.287, 10.424, 13.778], [9.864, 3.546, 13.04], [5.597, 0.858, 19.942], [7.115, 3.895, 18.518], [0.733, 3.086, 10.404], [2.628, 9.373, 18.818], [6.035, 0.439, 16.145], [3.809, 4.307, 15.411], [1.432, 2.168, 13.267], [7.966, 8.916, 17.908], [5.895, 3.139, 16.301], [7.218, 4.94, 16.646], [0.237, 1.327, 18.554], [0.619, 0.03, 12.491], [3.409, 1.606, 14.078], [3.83, 1.918, 16.2], [9.889, 9.536, 9.731], [5.74, 6.247, 15.845]]}, "structure_after_r2SCAN": {"cell_angstrom": [10.5, 10.5, 29.0], "elements": "Si O O O O Si Si O O O Si O Si O O Si Si O Si Si O O O O O O O Si O O Si O O O O O O O Si O Si Si O O Si O Si O O O O Si O O O O Si O O O Si O O Si O O Si O O Si Si Si O Hf Hf O O O O O O O O Hf O Hf O O O O O Hf O Hf O Hf O O O O O Hf Hf O O Hf Hf O O O O O Hf Hf O O O O Hf Hf O O O O Hf Hf O O O O Hf Hf O O Hf Hf O Hf Hf O O O Hf O O Lu P P O O O O O O Lu O O O O Lu O Lu Lu O Lu O", "tags": "0000010110110111001010101011001011000011011001010110110111100001101001002212221211111122212121211221211122121112221111221221121112222221122122111111111111111111111111", "positions_angstrom": [[2.89, 8.423, 5.629], [7.888, 6.806, 5.977], [8.286, 2.009, 6.956], [9.665, 8.575, 5.481], [4.387, 8.602, 5.054], [8.539, 3.801, 13.688], [6.776, 9.222, 8.511], [1.32, 0.356, 10.355], [7.562, 4.772, 12.88], [8.072, 8.752, 7.647], [4.085, 9.271, 13.461], [10.055, 6.128, 10.82], [1.938, 3.24, 6.696], [7.096, 0.368, 8.949], [5.38, 4.563, 11.419], [8.832, 6.261, 9.715], [1.843, 8.073, 8.17], [3.144, 2.26, 6.216], [8.872, 1.114, 14.528], [1.388, 6.0, 6.171], [5.902, 2.159, 10.465], [4.971, 0.527, 5.464], [1.91, 8.016, 9.746], [1.742, 9.541, 5.272], [7.618, 5.368, 10.298], [8.966, 5.626, 8.166], [8.61, 7.847, 9.743], [6.735, 5.396, 11.641], [0.643, 9.047, 7.629], [0.4, 2.81, 6.392], [0.288, 1.566, 10.067], [2.182, 4.626, 5.933], [4.057, 7.09, 10.769], [8.954, 4.355, 15.134], [7.006, 9.18, 5.219], [5.868, 2.868, 5.908], [1.496, 6.551, 7.702], [10.315, 5.756, 5.873], [2.49, 6.798, 10.738], [6.054, 8.474, 9.736], [8.16, 8.385, 6.052], [4.821, 3.045, 11.312], [6.363, 6.953, 11.932], [10.125, 0.452, 6.001], [8.85, 5.644, 6.542], [9.547, 0.96, 10.914], [0.329, 9.528, 6.091], [1.663, 6.91, 12.112], [4.987, 1.571, 7.968], [3.448, 3.061, 10.441], [4.599, 2.421, 12.742], [9.874, 1.693, 6.973], [8.193, 0.81, 15.938], [4.935, 9.196, 12.055], [2.157, 7.042, 5.194], [10.432, 8.716, 11.524], [5.374, 7.958, 11.128], [2.247, 5.342, 10.12], [7.99, 2.27, 13.744], [5.635, 9.435, 7.384], [4.702, 1.822, 6.375], [6.578, 3.609, 8.27], [3.113, 8.473, 7.246], [10.518, 7.154, 12.044], [4.813, 10.375, 14.42], [1.97, 3.516, 8.281], [2.142, 3.771, 9.852], [10.328, 1.296, 8.458], [8.047, 4.34, 6.078], [6.243, 1.884, 8.942], [7.188, 3.207, 6.8], [5.518, 9.542, 5.77], [4.174, 2.019, 22.058], [0.673, 0.548, 23.451], [0.388, 5.293, 16.324], [7.67, 2.018, 22.063], [5.919, 4.506, 23.828], [5.925, 6.947, 23.879], [5.508, 5.981, 19.798], [5.926, 9.755, 23.824], [10.345, 1.906, 14.774], [2.1, 6.374, 16.114], [9.222, 8.569, 20.24], [3.997, 6.414, 15.48], [4.36, 3.828, 17.796], [7.314, 5.27, 19.901], [0.671, 4.546, 21.871], [0.668, 7.27, 22.066], [0.679, 9.797, 21.867], [2.472, 3.214, 20.123], [2.426, 9.752, 23.822], [4.092, 4.605, 19.75], [4.171, 4.547, 21.872], [2.288, 7.428, 18.182], [0.672, 2.021, 22.065], [7.591, 2.264, 19.675], [0.636, 6.175, 18.128], [4.172, 7.267, 22.068], [9.42, 4.506, 23.827], [5.512, 9.821, 17.834], [7.676, 7.266, 22.06], [9.49, 7.219, 18.616], [6.239, 7.888, 17.243], [8.574, 0.747, 18.826], [2.426, 1.694, 23.874], [4.174, 0.548, 23.449], [4.59, 9.939, 19.732], [9.418, 6.95, 23.886], [2.656, 10.065, 13.239], [9.16, 5.924, 20.016], [1.288, 3.985, 14.737], [4.178, 9.792, 21.868], [7.672, 5.8, 23.455], [9.42, 3.136, 22.353], [5.957, 8.595, 20.151], [3.969, 7.781, 14.056], [9.304, 6.61, 16.384], [10.829, 3.728, 17.496], [7.671, 0.55, 23.454], [9.421, 8.386, 22.351], [7.448, 6.512, 18.176], [2.419, 4.502, 23.827], [9.426, 9.759, 23.819], [9.816, 7.09, 13.463], [0.692, 2.887, 19.223], [2.421, 8.383, 22.351], [2.859, 6.027, 19.369], [0.572, 8.664, 18.303], [6.875, 8.825, 15.631], [5.92, 1.699, 23.881], [5.921, 3.138, 22.353], [5.925, 8.384, 22.352], [2.416, 6.945, 23.88], [7.672, 9.796, 21.87], [0.667, 5.798, 23.456], [7.674, 9.67, 19.726], [4.143, 7.579, 17.109], [2.423, 3.136, 22.351], [4.169, 5.798, 23.458], [10.431, 9.638, 15.846], [9.42, 1.699, 23.88], [7.673, 4.544, 21.872], [10.11, 10.251, 17.653], [5.989, 3.437, 20.289], [9.425, 2.908, 20.248], [9.0, 8.388, 15.012], [0.578, 2.974, 13.892], [4.695, 3.341, 16.39], [9.2, 10.333, 13.607], [10.033, 3.625, 12.936], [6.207, 0.765, 19.978], [7.659, 3.835, 18.434], [0.772, 3.067, 10.392], [3.008, 8.862, 19.468], [6.109, 0.356, 16.069], [4.061, 4.297, 15.351], [1.534, 2.108, 13.058], [8.266, 8.887, 17.887], [6.204, 3.184, 16.165], [7.53, 4.931, 16.613], [0.813, 1.145, 18.402], [0.64, -0.024, 12.498], [3.43, 1.541, 14.098], [4.153, 1.898, 16.127], [9.784, 9.573, 9.728], [5.977, 6.242, 15.963]]}, "run_times": ["melt and quench of 2 cells with the learned potential PET-MAD, 64 runs (166 atoms): 4,031 to 7,036 s each on 4 vCPUs (AMD EPYC).", "r²SCAN relaxation, 126 runs (166 atoms): 109 to 1,159 s each on 16 vCPUs (AMD EPYC, Intel Xeon).", "HSE06 single point, 4 runs (166 atoms): 487 to 1,197 s each on 16 vCPUs (AMD EPYC, Intel Xeon)."]}